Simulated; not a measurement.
{"formula": "NdNi4B", "space_group": "P6/mmm", "property": "orbital make-up of the electronic states", "method": {"name": "r²SCAN, with Löwdin's projections of the states", "program": "our DFT code", "known_error": "In our tests on 61 crystals, our DFT code and VASP agreed within 0.05 eV on a centre and 1 point on a share nine times in ten, but another choice of orbitals often changes a share by 10 to 60% of itself, and typically moves a centre by 0.1 eV, or by 0.3 for an early metal's d and 0.7 for a metal's p."}, "notes": ["Our DFT code projects the states on free atoms' orbitals, made orthogonal by Löwdin's method, and our own script averages over energy, so counts and shares are approximate.", "A shell's centre is the mean energy of the middle 80% of its filled states, over all its element's atoms, and its marks are the means around their 10% and 90% points. Its count includes its share of the bonds, so a formally empty shell has one too.", "Energies are from the Fermi level, and states are counted down to −12 eV, or −17 for Nd 5d and B 2p. A shell may have gaps between its marks, so its centre is a mean and needn't be a level. Weight in a distant band can pull a mark far out, and the centre too.", "Densities of states are of both spins, and are converged to about 5%, except beside narrow peaks and in dips. Those at the Fermi level are averaged over about 0.1 eV, so beside a steep edge they take in its tail.", "The rest of the states lies in shells that aren't named, such as most elements' outer s, or in no orbital, as between the atoms. Most metals' empty p shells aren't projected on, so their neighbours' counts and shares take in part of that weight.", "The d shell of Nd is wide enough to take in part of the neighbours' states, so its weight in the filled states and at the Fermi level can be too high.", "The remaining notes are on the crystal's structure and ground state.", "Nd is calculated as trivalent, with its 4f electrons held in the core, so their moment and levels are left out. Its PAW file is pslibrary's, regenerated with an added f projector that was set by agreement with VASP."], "values": {"filled_shells": {"Nd 5d": {"electrons_per_atom": 2.4, "centre_eV": -3.01, "lower_mark_eV": -6.4, "upper_mark_eV": -0.9}, "Ni 3d": {"electrons_per_atom": 8.8, "centre_eV": -2.1, "lower_mark_eV": -3.8, "upper_mark_eV": -0.7}, "B 2p": {"electrons_per_atom": 2.6, "centre_eV": -4.35, "lower_mark_eV": -6.4, "upper_mark_eV": -1.4}}, "states_at_the_fermi_level_per_eV_per_atom": 0.37, "mean_states_per_eV_per_atom_in_ranges_from_the_fermi_level": {"−1.5 to 0 eV": 1.34, "−0.3 to 0 eV": 0.4, "0 to 0.3 eV": 0.51, "0 to 1.5 eV": 0.56}, "shares_at_the_fermi_level_percent": {"Ni 3d": 60, "Nd 5d": 15, "B 2p": 9, "the rest": 16}, "states_at_the_fermi_level_per_eV_per_atom_of_its_element": {"Nd 5d": 0.33, "Ni 3d": 0.34, "B 2p": 0.2}}, "structure": {"cell": {"a": 5.031, "c": 6.91}, "sites": [["Nd", "1a", 0, 0, 0], ["Nd", "1b", 0, 0, 0.5], ["Ni", "2c", "1/3", "2/3", 0], ["Ni", "6i", 0.5, 0, 0.2934], ["B", "2d", "1/3", "2/3", 0.5]], "relaxed_in": "r²SCAN", "starting_structure": "a measured one from the Crystallography Open Database"}, "ground_state": {"method": "r²SCAN", "program": "our DFT code", "energy_above_hull_meV_per_atom": 0, "magnetic_order_without_4f_moments": "none"}, "notes_on_the_results": {"notes": ["Within 1.5 eV of the Fermi level the density of states, per eV and atom and averaged over about 0.1 eV, is highest (2.58) at the lower end of that range. Within 1.5 eV of the Fermi level it is lowest (0.37) at the Fermi level."]}, "run_times": {"this_property": ["Our DFT code, r²SCAN single point with density of states (12 atoms, 320 k-points, 2,250-point k-mesh for the density of states): 15 s on 16 vCPUs (AMD EPYC)."]}}